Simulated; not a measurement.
{"formula": "BaRh2B2", "space_group": "I4/mmm", "property": "Seebeck coefficient against doping and temperature", "of": {"carriers": "electrons"}, "method": {"name": "Boltzmann equation at a constant relaxation time, on HSE06's bands with spin–orbit coupling, as our own script fitted them to its levels and r²SCAN's", "program": "The DFT code and BoltzTraP2 26.3.1", "known_error": "In our tests on five undoped semimetals at 300 K, it had the wrong sign in two, and missed the measured coefficients by 8 to 79 μV/K, while it gave another, Fe₂VAl, a false gap of about 1 eV. In later tests with the DFT code on ScAs and WSi₂, whose bands overlap by over 1 eV, it had the right signs, and missed their small coefficients by up to 7 μV/K. Our only test on a doped crystal whose bands overlap by over 0.1 eV in r²SCAN was Cu₃SbSe₄, which is really a semiconductor, and there it missed measured coefficients by up to 370 μV/K."}, "notes": ["Each mass is that of one parabolic band with as many electrons and the same conductivity or Seebeck coefficient. Those are of the electrons alone, and count the undoped crystal's own among them.", "The values without an axis are for grains of all orientations side by side.", "While one sign of carrier conducts, the coefficient depends on how the relaxation time changes with energy, and not on its length. The second set of values has scattering in proportion to the density of states, which in doped crystals missed measurements by more, nearly always falling short, and sometimes had the wrong sign. Among undoped semimetals it had the measured sign in CoSi, NbP, NbAs, TaAs and ScAs, but on r²SCAN's bands not in Fe₂VAl.", "Doping only moves the Fermi level in the static crystal's bands, which is crude at 10²¹ per cm³. Phonon drag and polarons are left out, and whether the crystal can be so doped or so heated isn't calculated."], "caution": "Some of these results are doubtful; see the notes after them.", "values": {"seebeck_coefficient_microvolt_per_K": null}, "structure": {"cell": {"a": 3.909, "c": 11.441}, "sites": [["Ba", "2a", 0, 0, 0], ["Rh", "4d", 0, 0.5, 0.25], ["B", "4e", 0, 0, 0.3172]], "relaxed_in": "r²SCAN", "starting_structure": "a measured one from the Crystallography Open Database"}, "ground_state": {"method": "r²SCAN", "program": "dft", "energy_above_hull_meV_per_atom": 0, "magnetic_order": "none"}, "notes_on_the_results": {"notes": ["The fit to HSE06's levels misses by more than our check allows. So the figures are only a guide, and aren't counted as this crystal's values.", "The bands are r²SCAN's, corrected by a fit to HSE06's own levels at 102 k-points. Near the edges the fit misses a point that is left out of it by about 32 meV, on average.", "The bands have an overlap of 0.88 eV, against an overlap of 0.95 eV in r²SCAN with spin–orbit coupling. A narrow gap or an overlap can change much with the method, and these results with it.", "Within 0.3 eV of their bottom, the conduction bands have minima at a point near k = (0.39, 0.39, 0) (4 valleys). Here k is in the reciprocal axes of the conventional cell. Valleys with a barrier of under 15 meV between them count as one.", "BoltzTraP2 interpolated the bands from 821 k-points that symmetry leaves distinct, and misses further points in and around the overlap by about 3 meV.", "If the real crystal has a gap, even HSE06 may leave it too narrow or closed, since the structure was relaxed without one, which can move the bonds that set it.", "The undoped crystal's own electrons and holes change the coefficient by 10 μV/K or more up to 10²¹ per cm³ at 300 K, up to 10²¹ at 600 K and up to 10²¹ at 900 K, and the second set's often at heavier doping and lower temperature too. Those values, of which some even have their sign reversed, hang on the overlap, and on giving electrons and holes the same relaxation time.", "The undoped values hang on the overlap, and the coefficient above all on the assumption that electrons and holes have the same relaxation time.", "The highest power factor is sought among the dopings of 10¹⁷ to 10²¹ per cm³ that give the coefficient the carriers' own sign, and leave the Fermi level within 0.5 eV of the overlap. At 600 and 900 K it is still rising at one of those limits. At 300 K there is no such doping. At 600 and 900 K its coefficient is under 100 μV/K in size, so the carriers' own conduction of heat would leave a poor thermoelectric.", "The remaining notes are on the crystal's structure and ground state.", "Learned potentials relaxed some other structures of this formula and put them higher, and DFT didn't calculate them, so one may still be lower."]}, "run_times": {"this_property": ["r²SCAN+SOC single point with band energies, 9 runs (5 atoms, 576 k-points): from 9 s (bands at 26 k-points) to 19 s (bands at 137 k-points) on 16 vCPUs (AMD EPYC), summing to 2.0 min.", "r²SCAN+SOC single point with band energies, 2 runs (5 atoms, 576 k-points): 15 s (bands at 5 k-points) and 16 s (bands at 14 k-points) on 4 vCPUs (AMD EPYC).", "Gaussian-process model of a hybrid's correction to the bands, 5 runs: 2 s each on 4 vCPUs (AMD EPYC), summing to 10 s.", "HSE06+SOC single point with band energies, 4 runs (5 atoms, 72 k-points, light settings): from 3.5 min (bands at 20 k-points) to 5.4 min (bands at 28 k-points) on 16 vCPUs (AMD EPYC), summing to 16 min.", "BoltzTraP2, band interpolation and Boltzmann transport (5 atoms, 6 bands, 821 irreducible k-points): 42 s on 4 vCPUs (AMD EPYC).", "BoltzTraP2, band interpolation and search for valleys (5 atoms, 6 bands, 821 irreducible k-points): 37 s on 4 vCPUs (AMD EPYC).", "Together these used 5.0 vCPU-hours."]}}